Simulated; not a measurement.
{"formula": "Tl6MnCl8", "space_group": "Fm-3m", "property": "effective masses", "method": {"name": "r²SCAN+U+rVV10 without spin–orbit coupling or phonons, as the bare bands' conductivity masses, averaged over each edge's carriers at 300 K", "program": "The DFT code and BoltzTraP2 26.3.1", "known_error": "We have no test on magnets, whose masses depend strongly on the functional and the U."}, "notes": ["The distance to the next band is the least at one k-point, among the states within 0.1 eV of the edge.", "A density-of-states mass is that of one band with both spins which would hold as many carriers.", "Spin–orbit coupling on its heavy atoms can change the masses markedly.", "Spin–orbit coupling splits a degenerate valence top, and in our tests on nine cubic crystals made the holes' density-of-states mass 1.8 times lighter.", "The moments are held in their order, which a real crystal may have lost at 300 K. Another order, even of nearly the same energy, can halve or double a heavy mass.", "These masses can depend strongly on the U, and with the same U two codes differed by a quarter in one of our tests. Real carriers in such a crystal may hop as small polarons, which are left out.", "The remaining notes are on the crystal's structure and ground state.", "In our tests on five chlorides and bromides, the gap in r²SCAN with a U was up to 1.5 eV too narrow.", "With spin–orbit coupling a gap in r²SCAN+U+rVV10 is usually too narrow, so it needn't be nearer the real one than the gap without.", "r²SCAN+U+rVV10 can choose the wrong magnetic order, or give one to a crystal that really has none."], "caution": "The crystal's structure or ground state is in some doubt; see the notes after the results.", "structure": {"cell": {"a": 12.555}, "sites": [["Tl", "24d", 0, 0.25, 0.25], ["Mn", "4a", 0, 0, 0], ["Cl", "8c", 0.25, 0.25, 0.25], ["Cl", "24e", 0.2053, 0, 0]], "relaxed_in": "r²SCAN+U+rVV10 (U = 1.7 eV on Mn)", "starting_structure": "a calculated one, made by putting other elements into a structure from the Materials Project or the Crystallography Open Database and relaxing it with the learned potential PET-OMat"}, "values": {"electron_mass_mₑ": 0.34, "electron_density_of_states_mass_mₑ": 0.31, "effective_density_of_conduction_states_at_300_K_per_cm3": 4.3e+18, "conduction_bottom_at": "Γ", "distance_to_the_next_conduction_band_of_its_spin_eV": 0.39, "distance_to_the_conduction_bottom_of_the_other_spin_eV": 0.01, "hole_mass_mₑ": 0.65, "hole_density_of_states_mass_mₑ": 0.87, "effective_density_of_valence_states_at_300_K_per_cm3": 2e+19, "valence_top_at": "Γ", "distance_to_the_next_valence_band_of_its_spin_eV": 0.0, "distance_to_the_valence_top_of_the_other_spin_eV": 0.15}, "ground_state": {"method": "r²SCAN+U+rVV10", "program": "dft", "energy_above_hull_meV_per_atom": 55, "magnetic_order": "ferromagnetic", "kind_of_order_is_decided_in_this_method": false}, "notes_on_the_results": {"notes": ["Three bands of one spin meet at the valence top, to within 5 meV.", "The remaining notes are on the crystal's structure and ground state.", "The magnetic order is undecided, since the lowest states are too close to rank with confidence. The spins lie 8.9 Å or more apart and hardly couple, so they would be paramagnetic at all but the lowest temperatures.", "The gap depends on the order: in r²SCAN+U+rVV10 and on the same k-points, another state, with opposed spins and no net moment, has a gap that is 0.07 eV wider."]}, "run_times": {"this_property": ["r²SCAN+U+rVV10 single point with band energies, 6 runs (15 atoms, 108 k-points, spin-polarised): from 9 s (bands at 10 k-points) to 47 s (bands at 320 k-points) on 16 vCPUs (AMD EPYC), summing to 2.1 min.", "BoltzTraP2, band interpolation and Boltzmann transport (15 atoms, 14 bands, 121 irreducible k-points): 6 s on 4 vCPUs (AMD EPYC).", "Together these used 34 vCPU-minutes."]}}